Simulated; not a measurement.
{"formula": "CuTa2O6", "space_group": "Pmmm", "property": "effective masses", "method": {"name": "r²SCAN without spin–orbit coupling or phonons, as the bare bands' conductivity masses, averaged over each edge's carriers at 300 K", "program": "The DFT code and BoltzTraP2 26.3.1", "known_error": "We have no test on magnets or on bands as narrow as its holes', whose masses depend strongly on the functional, and whose real carriers often hop as small polarons."}, "notes": ["A carrier's mass is the harmonic mean over directions.", "The distance to the next band is the least at one k-point, among the states within 0.1 eV of the edge.", "A density-of-states mass is that of one band with both spins which would hold as many carriers.", "The moments are held in their order, which a real crystal may have lost at 300 K. Another order, even of nearly the same energy, can halve or double a heavy mass.", "Values are capped at 50 mₑ. A heavier mass is only rough, and the interpolation's noise can make it far too light.", "The calculated cell is nearly 2 copies of a smaller one. That folds the bands, so the next band can be the same one, brought from another wavevector.", "The remaining notes are on the crystal's structure and ground state.", "r²SCAN can choose the wrong magnetic order, or give one to a crystal that really has none."], "caution": "Some of these results are doubtful; see the notes after them.", "values": {"electron_mass_mₑ": 1.8, "electron_masses_by_direction_mₑ": {"along a": 0.98, "along b": 1.7, "along c": "over 50"}, "electron_density_of_states_mass_mₑ": 1.5, "effective_density_of_conduction_states_at_300_K_per_cm3": 4.4e+19, "distance_to_the_next_conduction_band_of_its_spin_eV": 0.24, "distance_to_the_conduction_bottom_of_the_other_spin_eV": 0.08, "hole_mass_mₑ": 3.4, "hole_masses_by_direction_mₑ": {"along c": 2.3, "along b": 3.0, "along a": 8.5}, "hole_density_of_states_mass_mₑ": 1.9, "effective_density_of_valence_states_at_300_K_per_cm3": 6.4e+19, "distance_to_the_next_valence_band_of_its_spin_eV": 0.03, "distance_to_the_valence_top_of_the_other_spin_eV": 0.14}, "structure": {"cell": {"a": 7.5, "b": 7.531, "c": 15.042}, "sites": [["Cu", "1a", 0, 0, 0], ["Cu", "1b", 0.5, 0, 0], ["Cu", "1c", 0, 0, 0.5], ["Cu", "1g", 0, 0.5, 0.5], ["Cu", "2r", 0, 0.5, 0.2513], ["Cu", "2s", 0.5, 0, 0.2478], ["Ta", "8A", 0.2508, 0.256, 0.1255], ["Ta", "8A", 0.2557, 0.249, 0.3762], ["O", "4u", 0, 0.1783, 0.404], ["O", "4u", 0, 0.1811, 0.0941], ["O", "4v", 0.5, 0.2969, 0.1483], ["O", "4v", 0.5, 0.3076, 0.3523], ["O", "4w", 0.3061, 0, 0.1611], ["O", "4w", 0.3098, 0, 0.3396], ["O", "4x", 0.184, 0.5, 0.4069], ["O", "4x", 0.205, 0.5, 0.0965], ["O", "4y", 0.3137, 0.184, 0], ["O", "4z", 0.2998, 0.2038, 0.5], ["O", "8A", 0.18, 0.3108, 0.2506]], "relaxed_in": "r²SCAN", "starting_structure": "a calculated one from the Materials Project"}, "ground_state": {"method": "r²SCAN", "program": "dft", "energy_above_hull_meV_per_atom": 5, "magnetic_order": "ferrimagnetic"}, "notes_on_the_results": {"notes": ["Electrons: 0.98 mₑ along a, 1.69 along b and 60 along c, with a harmonic mean of 1.85. Their density-of-states mass, that of one band with both spins which would hold as many carriers as all their valleys do, is 1.46 mₑ. At the edge's own wavevector, the next band of its spin lies 0.45 eV higher. Among the states within 0.1 eV of the edge, that vertical distance falls to about 0.24 eV. The other spin's edge lies about 0.08 eV higher.", "The gap of these bands, 1.15 eV, is well under HSE06's, 3.23, but HSE06 can overstate the gaps of such compounds, so either may be the nearer.", "The remaining notes are on the crystal's structure and ground state.", "Without a U, the gap in r²SCAN of a compound with moments on an open d shell can be several times too narrow."]}, "run_times": {"this_property": ["r²SCAN single point with band energies, 10 runs (72 atoms, 64 k-points, spin-polarised): from 73 s (bands at 22 k-points) to 9.6 min (bands at 108 k-points) on 16 vCPUs, summing to 42 min.", "BoltzTraP2, band interpolation and Boltzmann transport (72 atoms, 23 bands, 327 irreducible k-points): 4 s on 4 vCPUs (Intel Xeon).", "Together these used 11 vCPU-hours."]}}